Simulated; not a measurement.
{"formula": "SrGa2TiO6", "space_group": "C2/c", "property": "electric field gradients and quadrupole couplings", "method": {"name": "r²SCAN", "program": "dft", "known_error": "In our tests on 74 crystals, 83 quadrupole couplings of various elements lay typically 10% from the measured ones, and within 25% four times in five, though small ones can be far off."}, "notes": ["The gradients are for atoms at rest. Vzz is the tensor's principal value of largest size. A coupling is the size of eQVzz/h, for the isotope's tabulated quadrupole moment Q (Stone, IAEA, INDC(NDS)-0833, 2021). A site's number counts its element's sites in the structure's order.", "The remaining notes are on the crystal's structure and ground state.", "In a wide-gap oxide of Ti, V, Nb, Ta, Mo or W, the gap in r²SCAN is typically 0 to 15% below the measured edge of absorption, by our tests."], "structure": {"cell": {"a": 8.935, "b": 11.203, "c": 6.217, "beta": 115.97}, "sites": [["Sr", "4e", 0, 0.1083, 0.25], ["Ga", "8f", 0.1291, 0.4249, 0.1645], ["Ti", "4e", 0, 0.8032, 0.25], ["O", "8f", 0.0945, 0.2684, 0.0414], ["O", "8f", 0.1224, 0.4471, 0.4636], ["O", "8f", 0.1312, 0.0876, 0.697]], "relaxed_in": "r²SCAN", "starting_structure": "a calculated one from the Alexandria database"}, "values": {"sites": {"Sr": {"Vzz_1e21_V_per_m2": 8.22, "asymmetry": 0.56, "isotope": "87Sr", "quadrupole_coupling_size_MHz": 60.6, "highest_NQR_line_MHz": 9.84}, "Ga": {"Vzz_1e21_V_per_m2": -1.13, "asymmetry": 0.52, "Vzz_axis": "at 38° to its shortest bond (to O)", "isotope": "69Ga", "quadrupole_coupling_size_MHz": 4.67, "highest_NQR_line_MHz": 2.44}, "Ti": {"Vzz_1e21_V_per_m2": -7.44, "asymmetry": 0.54, "isotope": "49Ti", "quadrupole_coupling_size_MHz": 44.5, "highest_NQR_line_MHz": 9.24}, "O1": {"Vzz_1e21_V_per_m2": 4.52, "asymmetry": 0.61, "isotope": "17O", "quadrupole_coupling_size_MHz": 2.8, "highest_NQR_line_MHz": 0.791}, "O2": {"Vzz_1e21_V_per_m2": 6.81, "asymmetry": 0.49, "isotope": "17O", "quadrupole_coupling_size_MHz": 4.22, "highest_NQR_line_MHz": 1.21}, "O3": {"Vzz_1e21_V_per_m2": 3.71, "asymmetry": 0.46, "isotope": "17O", "quadrupole_coupling_size_MHz": 2.3, "highest_NQR_line_MHz": 0.664}}}, "ground_state": {"method": "r²SCAN", "program": "dft", "energy_above_hull_meV_per_atom": 105, "magnetic_order": "none"}, "notes_on_the_results": {"notes": ["By Löwdin's projections, Ga's p orbital along the axis of Vzz holds 0.42 electrons, and the two across it 0.43 each on average. These counts move charge from anions to cations, so they compare only between sites with like neighbours, and to about 0.03 electron. In our tests an imbalance of under 0.2 electron followed the gradient poorly."]}, "run_times": {"this_property": ["r²SCAN single point with electric field gradients (20 atoms, 150 k-points): 7 s on 16 vCPUs (AMD EPYC).", "r²SCAN single point (20 atoms, 150 k-points): 24 s on 16 vCPUs (Intel Xeon).", "Together these used 8.3 vCPU-minutes."]}}